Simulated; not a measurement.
{"formula": "Rb2Pt3S4", "space_group": "Fmmm", "property": "point defect", "of": {"defect": "interstitial H"}, "method": {"name": "r²SCAN+rVV10 supercell at one k-point, searched from several starting structures in PBEsol, corrected for its size, and set against HSE06's band edges", "program": "VASP 6.6.1, with our DFT code for the band edges and the permittivity, and pydefect 0.10.1 for the correction"}, "notes": ["Charges from +1 to −1 were calculated, in a supercell of 54 atoms whose images lie 10.9 Å apart. There, at one mean-value k-point, away from Γ, VASP relaxed ten defect structures with PBEsol, and then, with r²SCAN+rVV10, the best at each charge that the defect held. A relaxation stops, often at its first step in the second functional, once it is predicted to gain under 4 meV more in the first or 8 meV in the second, and that gain is counted. One that runs out of steps may have up to 50 meV left. The size correction (after Kumagai and Oba) uses a static permittivity of 6.9 to 10.1 by axis.", "H₂ is taken as no richer than at 1000 K and 1 bar, and all else is at 0 K. Steam and hydrogen's other gaseous compounds are counted only as solids at 0 K, so in a crystal that hydrogen reduces easily the true formation energy is higher.", "The remaining notes are on the crystal's structure and ground state.", "The gap in r²SCAN+rVV10 is typically 20 to 30% too narrow, by our tests."], "caution": "Some of these results are doubtful; see the notes after them.", "values": {"host_band_gap_eV": 2.37, "stable_charges": [1, 0, -1], "transition_levels": [{"charges": "+1/0", "above_valence_band_eV": 1.5, "below_conduction_band_eV": 0.87}, {"charges": "0/-1", "above_valence_band_eV": 2.28, "below_conduction_band_eV": 0.09}], "formation_energy_with_fermi_level_at_valence_band_top_eV": {"+1": 0.77, "0": 2.27, "-1": 4.55}, "formation_energy_with_fermi_level_in_mid_gap_eV": 1.95, "growth_for_these_energies": {"favours_the_defect": "most", "chemical_potentials_from_elements_at_0_K_eV": {"H": -0.71}, "in_equilibrium_with": ["H₂ gas at 1000 K and 1 bar"]}, "unpaired_electrons": {"+1": 0, "0": 1, "-1": 0}, "capture_of_a_carrier": {"charge_before": 0, "captures": "hole", "zero_phonon_line_eV": 1.5, "relaxation_energy_eV": 0.36, "mean_phonon_energy_meV": 48, "huang_rhys_factor": 7.4, "classical_barrier_to_nonradiative_capture_eV": 0.92, "emission_peak_if_radiative_eV": 1.15, "emission_width_at_300_K_eV": 0.36}}, "structure": {"cell": {"a": 6.344, "b": 10.894, "c": 12.715}, "sites": [["Rb", "8i", 0, 0, 0.3479], ["Pt", "4a", 0, 0, 0], ["Pt", "8e", 0.25, 0.25, 0], ["S", "16m", 0, 0.1671, 0.1172]], "relaxed_in": "r²SCAN+rVV10", "starting_structure": "a measured one from the Crystallography Open Database"}, "ground_state": {"method": "r²SCAN+rVV10", "program": "our DFT code", "energy_above_hull_meV_per_atom": 16, "magnetic_order": "none"}, "notes_on_the_results": {"notes": ["Aligned by the mean electrostatic potential, HSE06's valence-band top lies 0.49 eV below r²SCAN+rVV10's, and its conduction-band bottom 0.35 eV above r²SCAN+rVV10's, whose gap is 1.53 eV with the supercell's settings. These values leave out spin–orbit coupling, which narrows the ground state's gap by 0.02 eV. Unless it is said below, a deep level stays put while those edges move, so its depth changes by that edge's shift.", "At a charge of +1, it has 2 Pt at 1.72 Å. At a charge of 0, with one unpaired electron and 47% of the atoms' spin on one Pt, it has 2 Pt at 1.64 to 1.76 Å. At a charge of −1, it has 4 S at 2.50 to 2.53 Å.", "At a charge of 0 the defect can capture a hole from the valence-band top, which frees 1.50 eV. The atoms then move, by 2.6 amu^½ Å in mass-weighted distance, and give 0.36 eV to phonons, so the emission peaks at 1.15 eV. Of that relaxation, 0.08 eV is the correction for the cell's size, mostly for the ions' polarisation beyond it. The motion and its forces are only those within the cell. By the forces that set off that motion, the phonons' mean energy is 48 meV, and so the Huang–Rhys factor is 7.4. That makes the band 0.31 eV wide at half its height in the cold, and 0.36 eV at 300 K. The two states' parabolas cross 0.92 eV up, which is the classical barrier to capture without light. Any error in HSE06's gap passes into these energies. Stiff modes rule the phonons' mean energy, so the Huang–Rhys factor is a lower bound. In our tests in GaN, this method's emission peaks were 0.15 to 0.9 eV too low.", "The level (0/−1) lies inside r²SCAN's own conduction band, and would leave the gap if it moved with that edge to HSE06's. The level (0/−1) lies so near the conduction-band bottom that the charge −1 may not be stable. Only its likeliest places were calculated, so a lower one may have been missed. Only the nearest neighbours are listed, so longer bonds may be left out.", "Another form of this crystal is 1 meV per atom lower, so this one may be unstable to a distortion that this supercell can't hold."], "on_the_method": {"known_error": "This sort of defect wasn't checked systematically, but donors' levels deeper than 0.1 eV were 0.4 eV from measured ones on average, and anion vacancies' 0.6 eV; formation energies were 0.5 eV off for Schottky and Frenkel pairs, nearly all in halides, and a like calculation of neutral oxygen vacancies was 0.8 eV off."}}, "run_times": {"this_property": ["Our DFT code, r²SCAN single point, 2 runs (9 atoms): 6 s (45 k-points) and 10 s (180 k-points) on 4 vCPUs (AMD EPYC).", "Our DFT code, r²SCAN single point with band energies, 3 runs (9 atoms, 45 k-points): from 6 s (bands at 15 k-points) to 13 s (bands at 60 k-points) on 4 vCPUs (AMD EPYC), summing to 27 s.", "Our DFT code, HSE06 single point with band energies (9 atoms, 45 k-points, bands at 6 k-points): 73 s on 16 vCPUs (Intel Xeon).", "Our DFT code, r²SCAN single point with band energies (9 atoms, 5×5×5 k-mesh, bands at 4 k-points): 12 s on 4 vCPUs (Intel Xeon).", "Our DFT code, r²SCAN DFPT Γ-point phonons, permittivity and Born charges with their ground state (9 atoms, 105 k-points, further k-points of its own for the field's response): 27 s on 16 vCPUs (AMD EPYC).", "pydefect, finite-size charge corrections, 12 runs: 2 to 3 s each on 4 vCPUs (AMD EPYC), summing to 34 s.", "Its runs, timed or not, include those on the perfect crystal, and any on an element, but not those behind its hull of competing phases."]}}